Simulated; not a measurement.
{"formula": "Rb3Ag2O4", "space_group": "Cmcm", "property": "relaxed structure and formation energy", "method": {"name": "r²SCAN", "program": "dft", "known_error": "On oxides and halides in our tests, it missed measured formation enthalpies by 0.07 eV per atom and volumes by 1% on average. Its competing phases and elements may have used any of our builds. Put on one zero, their energies agreed within 0.13 meV per atom in nine of ten, but about one magnetic run in fifty ended in another state."}, "notes": ["A learned potential took the relaxation's first steps, and DFT finished it. No distortion of lower symmetry was looked for, except any that an order of spins or orbitals brings, so the crystal may be unstable against one.", "The hull is built from a list of measured and predicted phases of these elements, in the same method. Most of those were relaxed by a learned potential and then loosely by DFT, which in a few left the potential's cell as it was.", "In our tests the cohesive energies of 22 transition metals missed by 0.4 eV per atom on average, and a compound carries its elements' errors in proportion.", "A label such as Rb1 counts that element's sites, in the structure's order.", "The formation energy is relative to bcc Rb, fcc Ag and O₂ molecules.", "Its gap is called direct or indirect in the zone of the magnetic cell, which is twice as large as the crystal's primitive cell and folds its bands.", "r²SCAN can choose the wrong magnetic order, or give one to a crystal that really has none."], "caution": "Some of these results are doubtful; see the notes after them.", "structure": {"cell": {"a": 6.427, "b": 9.646, "c": 11.942}, "sites": [["Rb", "4c", 0, 0.3072, 0.25], ["Rb", "8f", 0, 0.3474, 0.5681], ["Ag", "4a", 0, 0, 0], ["Ag", "4c", 0, 0.9328, 0.25], ["O", "16h", 0.212, 0.0709, 0.6094]], "relaxed_in": "r²SCAN", "before_relaxation": {"source": "a guess, made by putting other elements into another crystal's structure, and relaxing or resizing it with learned potentials", "space_group": "Amm2", "cell": {"a": 11.957, "b": 6.409, "c": 9.619}, "sites": [["Rb", "2a", 0, 0, 0], ["Rb", "2b", 0.5, 0, 0.3923], ["Rb", "4c", 0.1798, 0, 0.3578], ["Rb", "4c", 0.3193, 0, 0.0507], ["Ag", "2a", 0, 0, 0.6406], ["Ag", "2b", 0.5, 0, 0.7674], ["Ag", "4c", 0.2456, 0, 0.7094], ["O", "8f", 0.1286, 0.2113, 0.6406], ["O", "8f", 0.3525, 0.2171, 0.7757]]}}, "values": {"formation_energy_eV_per_atom": -0.889, "energy_above_hull_meV_per_atom": 0, "cohesive_energy_eV_per_atom": 3.04, "band_gap_eV": 0.89, "gap_is_direct": false, "least_direct_gap_eV": 0.92, "density_g_per_cm3": 4.81, "volume_Å3_per_atom": 20.56, "magnetic_order": "antiferromagnetic", "kind_of_order_is_decided_in_this_method": true, "net_moment_μB_per_formula_unit": 0.0, "dimensions_of_bonding": 3, "is_polar": false, "nearest_neighbours_Å": {"Ag–O": 2.01, "Rb–O": 2.76}, "neighbours": {"Rb1": "4 O at 2.76 Å [RbO₄, all to one side, with angles of 75, 84 and 130°]", "Rb2": "6 O (2 at 2.88, 2 at 2.92 and 2 at 3.03 Å)", "Ag1": "4 O at 2.01 Å [AgO₄ square, angles 85 to 95°]", "Ag2": "4 O at 2.16 Å [AgO₄ square, angles 78 to 102°]", "O": "2 Ag at 2.01 and 2.16 Å (94° apart) and 4 Rb at 2.76 to 3.03 Å"}, "shortest_distances_of_other_pairs_Å": {"Ag–Ag": 3.06, "Rb–Rb": 3.36, "Rb–Ag": 3.43}, "lowest_mixture_of_other_formulas": [{"formula": "RbAgO", "space_group": "I4/mmm", "share_of_atoms": 0.667, "formation_energy_eV_per_atom": -0.857, "structure_is_from": "the Materials Project"}, {"formula": "RbO2", "space_group": "Immm", "share_of_atoms": 0.333, "formation_energy_eV_per_atom": -0.936, "structure_is_by_analogy": true}], "energy_above_that_mixture_meV_per_atom": -6}, "notes_on_the_results": {"notes": ["The crystal's relaxation began in space group Amm2 with 18 atoms in the primitive cell, and ended within 0.03 Å of the higher symmetry of space group Cmcm.", "Through its 4 O, each Ag shares edges with 2 Ag. That count leaves out Rb.", "No other structure of this formula was found to lie lower.", "Without a U, the gap in r²SCAN of a compound with moments on an open d shell can be several times too narrow."]}, "run_times": {"relaxation_and_ground_state": ["The learned potential PET-MAD, first guess at the structure, which DFT may not use (18 atoms): 12 s on 4 vCPUs (Intel Xeon).", "r²SCAN single point, 5 runs (18 atoms): from 33 s (48 k-points, light settings) to 57 s (48 k-points, spin-polarised, light settings) on 4 vCPUs (Intel Xeon), summing to 4.1 min.", "r²SCAN single point, 8 runs (spin-polarised): from 23 s (36 atoms, 24 k-points, light settings) to 64 s (36 atoms, 32 k-points, light settings) on 16 vCPUs (Intel Xeon), summing to 5.0 min.", "r²SCAN relaxation, 7 runs: from 26 s (18 atoms, 96 k-points, spin-polarised, 2 steps) to 4.1 min (36 atoms, 36 k-points, spin-polarised, 13 steps) on 16 vCPUs (Intel Xeon), summing to 12 min.", "r²SCAN single point with band energies, 2 runs (36 atoms, 72 k-points, spin-polarised): 2.8 min (bands at 46 k-points) and 4.3 min (bands at 74 k-points) on 16 vCPUs (Intel Xeon).", "Together these used 6.8 vCPU-hours."]}}